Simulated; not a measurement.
{"formula": "Zr3Co", "space_group": "Pnma", "property": "plasma frequency and Fermi velocity", "method": {"name": "r²SCAN", "program": "The DFT code and BoltzTraP2 26.3.1", "known_error": "In our tests on 28 metals, its plasma frequencies missed the measured ones by 13% in the median and were mostly too high, most of all in the magnets Fe and FeSn, at 1.7 and 2.6 times the measured."}, "notes": ["BoltzTraP2 interpolated the bands from 1980 irreducible k-points. The sums over the Fermi surface are at 300 K, without spin–orbit coupling. The plasma frequency is Drude's, unscreened. All electrons are taken to have one mean free path λ, which isn't calculated. Correlations that make electrons heavier are left out.", "The remaining notes are on the crystal's structure and ground state.", "r²SCAN puts the magnetic metals Cr, Fe and Co too low in energy beside many of their compounds, so one that has been made can seem unstable, most of all where that element is among its competing phases."], "caution": "The crystal's structure or ground state is in some doubt; see the notes after the results.", "values": {"plasma_frequency_eV": 2.11, "rms_fermi_velocity_1e5_m_per_s": 1.7, "resistivity_times_mean_free_path_1e-16_ohm_m2": 20.0, "lowest_plasma_frequency_eV": 2.0, "highest_plasma_frequency_eV": 2.27, "resistivity_times_mean_free_path_along_best_axis_1e-16_ohm_m2": 18.2, "resistivity_times_mean_free_path_along_worst_axis_1e-16_ohm_m2": 22.2}, "structure": {"cell": {"a": 6.146, "b": 9.139, "c": 5.735}, "sites": [["Zr", "4c", 0.036, 0.25, 0.1557], ["Zr", "8d", 0.1809, 0.0636, 0.6684], ["Co", "4c", 0.385, 0.25, 0.9222]], "relaxed_in": "r²SCAN", "starting_structure": "a calculated one from the Alexandria database"}, "ground_state": {"method": "r²SCAN", "program": "dft", "energy_above_hull_meV_per_atom": 41, "magnetic_order": "none"}, "notes_on_the_results": {"notes": ["The plasma frequency is 2.27 eV along b, 2.05 along c and 2.00 along a, with a root mean square of 2.11. On their own k-mesh, these sums have 1.19 states per eV and atom at the Fermi level.", "The resistivity times λ is 18.2 × 10⁻¹⁶ Ω m² along b, 20.0 along c and 22.2 along a, with a harmonic mean of 20.0.", "The remaining notes are on the crystal's structure and ground state.", "Another structure of this formula, a measured one (COD 1524752) in space group Cmcm, lies 17 meV per atom below the crystal."]}, "run_times": {"this_property": ["r²SCAN single point with band energies, 11 runs (16 atoms, 150 k-points): from 16 s (bands at 54 k-points) to 1.9 min (bands at 660 k-points) on 16 vCPUs, summing to 8.6 min.", "BoltzTraP2, band interpolation and Boltzmann transport, 5 runs (16 atoms, 12 bands): from 3 s (54 irreducible k-points) to 29 s (1,980 irreducible k-points) on 4 vCPUs (AMD EPYC), summing to 45 s.", "Together these used 2.4 vCPU-hours."]}}